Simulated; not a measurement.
{"formula": "Sr2H3Br", "space_group": "P-3m1", "property": "effective masses", "method": {"name": "r²SCAN without spin–orbit coupling or phonons, as the bare bands' conductivity masses, averaged over each edge's carriers at 300 K", "program": "The DFT code and BoltzTraP2 26.3.1", "known_error": "In our tests against HSE06 with spin–orbit coupling, r²SCAN's mean masses were 8% off for the electrons of 12 semiconductors and 13% off for the holes of nine, which were mostly too light."}, "notes": ["A carrier's mass is the harmonic mean over directions.", "The distance to the next band is the least at one k-point, among the states within 0.1 eV of the edge.", "The remaining notes are on the crystal's structure and ground state.", "The gap in r²SCAN is typically 20 to 30% too narrow, by our tests."], "values": {"electron_mass_mₑ": 0.54, "electron_masses_by_direction_mₑ": {"in the ab plane": 0.56, "along c": 0.49}, "electron_density_of_states_mass_mₑ": 1.2, "effective_density_of_conduction_states_at_300_K_per_cm3": 3.4e+19, "conduction_bottom_at": "L", "distance_to_the_next_conduction_band_eV": 0.55, "hole_mass_mₑ": 0.4, "hole_masses_by_direction_mₑ": {"in the ab plane": 0.27, "along c": 4.2}, "hole_density_of_states_mass_mₑ": 0.6, "effective_density_of_valence_states_at_300_K_per_cm3": 1.2e+19, "valence_top_at": "A", "distance_to_the_next_valence_band_eV": 2.63}, "structure": {"cell": {"a": 4.164, "c": 7.223}, "sites": [["Sr", "2d", "1/3", "2/3", 0.1913], ["H", "1a", 0, 0, 0], ["H", "2d", "1/3", "2/3", 0.8481], ["Br", "1b", 0, 0, 0.5]], "relaxed_in": "r²SCAN", "starting_structure": "a calculated one, made by putting other elements into a structure from the Materials Project or the Crystallography Open Database and relaxing it with the learned potential PET-OMat"}, "ground_state": {"method": "r²SCAN", "program": "dft", "energy_above_hull_meV_per_atom": 5, "magnetic_order": "none"}, "run_times": {"this_property": ["r²SCAN single point with band energies, 6 runs (6 atoms, 144 k-points): from 5 s (bands at 39 k-points) to 9 s (bands at 320 k-points) on 4 vCPUs (AMD EPYC), summing to 45 s.", "BoltzTraP2, band interpolation and Boltzmann transport (6 atoms, 3 bands, 625 irreducible k-points): 36 s on 4 vCPUs (Intel Xeon).", "Together these used 5.4 vCPU-minutes."]}}